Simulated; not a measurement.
{"material": "amorphous Ta₅₁Si₂₆Ti₂₃ oxide", "nominal_atomic_percent": {"O": 69.28, "Si": 7.99, "Ta": 15.67, "Ti": 7.07}, "how_its_cells_were_made": "The learned potential PET-MAD-S 1.6 cooled 6 melts of about 102 atoms (starting temperature 4000 to 4500 K) at 88 to 99 K/ps, with its pressure corrected to DFT's, to 45% of their starting temperature, and then to 300 K in a few ps. VASP, in r²SCAN+rVV10 without spin, then relaxed each glass's atoms and volume at 0 K. Springs kept the hot anions from pairing. So fast a quench leaves more disorder than a real glass has, and the composition may really crystallise or unmix.", "cell": "Number 1 of 6. One cell's values scatter about the glass's.", "atoms_in_the_cell": {"O": 70, "Si": 8, "Ta": 16, "Ti": 7}, "structure": {"method": "A learned potential's quench, last relaxed in r²SCAN+rVV10 by our DFT code.", "cubic_cell_side_angstrom": 11.174, "positions_angstrom": {"O": [[4.71, 6.23, 3.26], [5.56, 10.58, 5.09], [7.23, 4.36, 6.9], [9.39, 5.32, 0.17], [5.76, 6.83, 10.74], [10.06, 0.93, 3.58], [5.27, 4.64, 5.27], [2.83, 10.0, 10.03], [4.86, 4.72, 0.97], [1.06, 1.25, 4.97], [10.91, 9.08, 3.98], [3.3, 0.91, 5.68], [1.29, 10.97, 2.87], [4.01, 8.83, 6.45], [10.52, 3.21, 10.12], [0.5, 9.42, 10.21], [9.2, 0.83, 6.09], [6.13, 0.97, 9.94], [3.1, 8.56, 3.92], [8.02, 10.24, 10.65], [5.44, 1.93, 1.37], [9.47, 6.65, 2.53], [2.89, 4.56, 3.91], [2.59, 1.49, 8.58], [8.04, 10.97, 8.12], [6.14, 6.47, 7.94], [8.59, 2.57, 8.66], [3.29, 6.61, 0.42], [8.33, 2.45, 0.32], [10.48, 0.2, 9.37], [4.21, 2.94, 10.3], [4.9, 1.58, 3.94], [10.68, 6.54, 4.94], [6.78, 3.99, 10.29], [4.02, 5.12, 9.04], [3.43, 6.49, 5.56], [5.35, 11.02, 7.44], [2.09, 4.13, 0.97], [2.57, 2.22, 2.73], [10.39, 9.01, 1.39], [9.36, 8.04, 10.58], [5.64, 9.05, 9.21], [7.01, 6.84, 1.94], [1.43, 8.19, 5.87], [7.53, 1.28, 2.73], [9.16, 3.56, 5.14], [6.86, 2.11, 5.54], [3.09, 7.6, 9.28], [4.76, 8.45, 1.78], [1.38, 1.14, 10.84], [1.29, 10.91, 7.5], [2.32, 3.31, 6.87], [0.25, 3.62, 4.34], [2.29, 8.89, 1.37], [6.49, 3.53, 3.26], [6.72, 8.87, 6.72], [11.06, 2.05, 7.09], [3.8, 10.71, 2.72], [9.94, 0.22, 1.16], [8.33, 6.69, 6.59], [4.88, 2.48, 7.37], [10.0, 8.76, 6.3], [1.98, 3.88, 9.76], [8.54, 5.43, 8.85], [0.15, 2.68, 1.66], [0.36, 5.36, 2.55], [0.66, 6.97, 11.09], [9.28, 3.67, 2.62], [7.9, 8.19, 4.15], [8.01, 5.57, 4.15]], "Si": [[2.98, 8.04, 5.45], [7.55, 5.74, 7.63], [5.39, 9.71, 6.45], [11.09, 8.1, 5.27], [3.48, 9.16, 2.45], [8.0, 6.91, 3.17], [6.06, 2.03, 2.84], [4.1, 5.44, 4.53]], "Ta": [[10.37, 1.96, 5.17], [1.49, 3.87, 2.87], [8.67, 4.04, 10.15], [5.27, 1.17, 5.94], [5.0, 7.32, 9.16], [2.75, 0.75, 3.74], [3.45, 4.8, 10.9], [9.13, 1.9, 1.89], [2.05, 8.25, 10.78], [1.43, 11.02, 9.39], [5.19, 6.62, 1.47], [0.86, 2.89, 11.05], [7.09, 3.94, 5.06], [10.04, 5.05, 3.79], [9.42, 1.08, 8.03], [3.46, 3.25, 8.33]], "Ti": [[5.89, 2.47, 10.88], [9.81, 9.85, 10.95], [6.78, 10.58, 9.38], [10.13, 7.0, 0.6], [10.81, 10.38, 2.7], [1.71, 1.44, 6.81], [8.26, 8.32, 5.95]]}}, "density": {"method": "The volume that VASP's r²SCAN+rVV10 gave after the learned potential's quench.", "known_error": "It was 4% from the measured density (root mean square) in 45 oxide glasses and dense films.", "g_per_cm3": 5.45}, "thermal_conductivity": {"method": "Calculated by the harmonic theory of Allen and Feldman, in r²SCAN+rVV10 without spin, by our plane-wave PAW DFT code. That relaxed the cell's atoms again at its volume, to 0.003 eV/Å, and found its force constants by perturbation theory, at 500 eV and Γ. They were interpolated to 4×4×4 wavevectors, with the long-ranged forces of the Born charges. A mode's diffusivity sums its couplings to the others by the heat flux, and we gave that sum's delta function a Gaussian's standard deviation of 1.2 meV, which is four spacings of the lower half of the modes. The modes have Bose–Einstein statistics, and the structure is frozen at every temperature. Anharmonicity, the long free paths of sound waves, any electrons' heat and a film's interfaces are left out.", "known_error": "It usually reads low, and it failed its check on films. For about 55 bulk oxide glasses at room temperature, it gave a median 0.8 of the measured value, and 0.65 to 1.1 for eight in ten. About a quarter of those were measured as diffusivities, which we multiplied by our own heat capacities. For 19 oxide and nitride films the median was 0.8 too, but that range was 0.5 to 1.6, and it predicted the changes between one laboratory's films no better than assuming none. In–Zn and In–Ga–Zn oxides read 0.45 to 0.75, and no oxide of Hf or Zr could be checked. Other temperatures are nearly unchecked, and the cold values can be much lower still, as Si₃N₄'s was at 100 K.", "cautions": ["Some of these results are doubtful; see the notes after them."], "at_300_k_w_per_m_k": 0.669, "along_x_y_and_z_at_300_k_w_per_m_k": [0.732, 0.69, 0.587], "by_temperature_w_per_m_k": {"100 K": 0.338, "150 K": 0.458, "200 K": 0.548, "250 K": 0.617, "300 K": 0.669, "400 K": 0.741, "500 K": 0.784, "600 K": 0.812}, "notes_on_the_results": {"cautions": ["In this cell, some interpolated modes away from Γ are imaginary, and are left out."]}}, "dielectric_response": {"method": "Perturbation theory in r²SCAN+rVV10 by our DFT code, on a shifted 2×2×2 mesh, with the ions' part from the harmonic modes at Γ. One soft mode can dominate that part in a cell.", "known_error": "These weren't themselves checked against measurements. In 356 oxide cells both constants were a median 2% above those of a method in VASP, whose static constant erred by about 25% against measured oxides. That one was 1.6 to 1.8 times too high for five of nine films with much La or Zr, and only 0.4 to 0.6 of the four highest measured constants, those of Nb₂O₅, SrTa₂O₆, LaLuO₃ and a bismuth borate.", "electronic_dielectric_constant": 3.77, "static_dielectric_constant": 14.1, "mean_born_charges_e": {"O": -2.25, "Si": 3.9, "Ta": 5.8, "Ti": 4.77}}, "run_times": ["r²SCAN+rVV10 relaxation, perturbation theory with a field and Allen–Feldman sums in our DFT code (101 atoms): 531 s on 16 vCPUs (AMD EPYC)."]}